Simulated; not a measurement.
{"formula": "Ca3Zr2SnN6", "space_group": "C2/m", "property": "refractive index and optical absorption", "method": {"name": "r²SCAN by independent particles, moved to HSE06's gap, without excitons, local fields, phonons or spin–orbit coupling", "program": "dft", "known_error": "In our tests on 54 crystals with direct gaps over 1.2 eV, it missed the refractive index measured below the gap by 3% on average, while Abbe numbers were about a quarter too high, and absorption near the edge was often only half the measured."}, "notes": ["The onsets share the error of HSE06's gap. In our tests on 150 semiconductors to which it gave 1 to 4 eV, HSE06 missed the measured gap by 0.3 eV on average, and was up to about 1 eV too narrow in ionic ones.", "Coordinates of k are in the reciprocal axes of the conventional cell.", "The remaining notes are on the crystal's structure and ground state.", "The gap in r²SCAN is typically 20 to 30% too narrow, by our tests."], "structure": {"cell": {"a": 5.729, "b": 9.921, "c": 5.914, "beta": 108.83}, "sites": [["Ca", "2a", 0, 0, 0], ["Ca", "4g", 0, 0.3338, 0], ["Zr", "4h", 0, 0.1669, 0.5], ["Sn", "2d", 0, 0.5, 0.5], ["N", "4i", 0.235, 0, 0.7184], ["N", "8j", 0.2413, 0.3311, 0.7174]], "relaxed_in": "r²SCAN", "starting_structure": "a calculated one from the Alexandria database"}, "values": {"refractive_index_at_long_wavelengths": 2.67, "electronic_permittivity": 7.13, "refractive_index_at_589_nm": 2.91, "refractive_index_at_589_nm_by_polarisation": {"perpendicular to the ab plane": 2.72, "along b": 2.99, "along a": 2.99}, "birefringence_at_long_wavelengths": 0.194, "birefringence_at_589_nm": 0.269, "abbe_number": null, "onset_of_direct_absorption_at_1_per_μm_eV": 2.71, "onset_above_band_gap_eV": 0.66, "onset_of_direct_absorption_at_10_per_μm_eV": 2.99, "direct_absorption_at_589_nm_per_μm": 0, "efficiency_of_an_ideal_solar_cell_0.5_μm_thick_by_direct_absorption_percent": 6.3}, "ground_state": {"method": "r²SCAN", "program": "dft", "energy_above_hull_meV_per_atom": 48, "magnetic_order": "none"}, "notes_on_the_results": {"notes": ["Every transition is moved up by 0.66 eV, which makes the least direct gap 2.53 eV, as in HSE06. The band gap in HSE06 is 2.05 eV, and without phonons nothing is absorbed between the two.", "The transition across r²SCAN's least direct gap, at the zone-boundary point k = (0, 1, 0), is forbidden or nearly so: its Kane energy 2|p|²/m is under 0.01 eV. The first transition at that point whose mean Kane energy is 1 eV or more lies 0.42 eV higher.", "The polarisations' onsets lie close together: their spread, from where one reaches 1 per μm to where all do, is 0.04 eV.", "Up to 10 eV, the mean ε₂, smoothed by 0.1 eV, has peaks of 8.2 at 3.7 eV, 6.6 at 4.5 eV and 9.5 at 8.4 eV.", "The mean index rises by 0.2767 from 656 to 486 nm, for an Abbe number of 6.9, which doesn't count, since the crystal absorbs at or near those wavelengths.", "Sunlight (AM1.5G) offers 13.6 mA/cm² above the band gap of 2.05 eV, of which a film 500 nm thick on a mirror, with no reflection at its front, absorbs 4.0 by direct transitions. With only the radiative loss of a perfect absorber with that gap, a film's efficiency would be 6.3%. With so indirect a gap a real film also absorbs with a phonon's help, as silicon does, and could be far more efficient."]}, "run_times": {"this_property": ["HSE06 single point with band energies, 2 runs (12 atoms, 100 k-points): 17 s (bands at 1 k-point) and 21 s (bands at 6 k-points) on 16 vCPUs (AMD EPYC).", "r²SCAN single point with independent-particle optics (12 atoms, 96 k-points, 48-point k-mesh for the optics, 110 bands, k·p interpolation between the k-points): 57 s on 4 vCPUs (AMD EPYC).", "r²SCAN single point with independent-particle optics (12 atoms, 96 k-points, 1 k-point for the optics, 43 empty bands): 17 s on 4 vCPUs (AMD EPYC).", "Together these used 15 vCPU-minutes."]}}